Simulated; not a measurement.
{"formula": "CuFeS2", "space_group": "I-42d", "property": "relaxed structure and ground state", "method": {"name": "PBEsol", "program": "dft", "in_general": "The crystal is relaxed with density functional theory in a plane-wave PAW code, using PBEsol, a GGA functional, with spin. DFT starts from a learned potential's guess (PET-MAD or PET-OMat) where that lies near the starting structure, and from the starting structure too where the guess goes far. A few collinear magnetic orders are tried wherever a moment survives, and the relaxation keeps the starting symmetry unless such an order lowers it. All this is at 0 K, for perfectly ordered crystals, without zero-point energy, spin–orbit coupling, a Hubbard U or long-range dispersion forces.", "caveats": ["The ground state's runs didn't search the filling of the open d or f shell, so a state of lower energy, perhaps with a gap, may have been missed."]}, "structure": {"cell": {"a": 5.15, "c": 10.171}, "sites": [["Cu", "4a", 0, 0, 0], ["Fe", "4b", 0, 0, 0.5], ["S", "8d", 0.2606, 0.25, 0.125]], "relaxed_in": "PBEsol", "starting_structure": "a measured one from the Crystallography Open Database", "before_relaxation": {"space_group": "I-42d", "cell": {"a": 5.289, "c": 10.422}, "sites": [["Cu", "4a", 0, 0, 0], ["Fe", "4b", 0, 0, 0.5], ["S", "8d", 0.2574, 0.25, 0.125]]}}, "values": {"volume_Å3_per_atom": 16.86, "density_g_per_cm3": 4.52, "formation_energy_eV_per_atom": -0.369, "band_gap_eV": 0.0, "magnetic_order": "antiferromagnetic", "net_spin_moment_μB_per_formula_unit": 0.0, "largest_atomic_spin_moment_μB": 2.66}, "measured": ["Measured at an unlisted temperature: a = 5.289 Å and c = 10.422 Å (Elliot, Acta Crystallographica B, 2010; COD 2104742). The relaxed volume is 7.5% smaller. In the measured cell, the relaxed fractional coordinates put every atom within 0.02 Å of its measured place."], "notes_on_the_results": {"notes": ["Relaxed CuFeS₂: space group I-42d, 8 atoms in the primitive cell, 16.86 Å³ per atom, 4.52 g/cm³", "Neighbours: Cu has 4 S at 2.25 Å [CuS₄ tetrahedron]. Fe has 4 S at 2.19 Å [FeS₄ tetrahedron]. S has 2 Fe at 2.19 Å and 2 Cu at 2.25 Å. The shortest Cu–Cu distance is 3.62 Å, Cu–Fe 3.62 Å and Fe–Fe 3.62 Å.", "Formation energy: −0.369 eV per atom, from fcc Cu (space group Fm-3m), hcp Fe (space group P6_3/mmc, antiferromagnetic in PBEsol, unlike the real metal; PBEsol puts this form 37 meV per atom lower than bcc Fe) and orthorhombic S₈ (space group Fddd).", "Magnetism: antiferromagnetic, with no net moment. Spins are opposed in all of the Fe–Fe pairs at 3.62 Å and in none at 5.15 Å. The spins form alternating (001) layers, 2.5 Å apart. The moments within atomic spheres, whose radii are about 0.4 of each atom's shortest bond and so grow with it, are Fe ±2.66 μB.", "This is the lowest state found from 19 collinear starts. On one structure close to the final one, rougher runs with fewer k-points give the states these energies in meV per Fe, by the share of Fe–Fe pairs that are opposed: this order (all at 3.62 Å and none at 5.15 Å), −359; 3/4 at 3.62 Å and half at 5.15 Å, −275; half at 3.62 Å and all at 5.15 Å, −156; half at 3.62 Å and none at 5.15 Å, −150; parallel (1.9 μB on Fe), 0. With each relaxed and with the full k-points, this state lies 217 meV per Fe below the state without moments. The list leaves out further states, from −61 up.", "Band gap (PBEsol): none, as the valence and conduction bands overlap, by at least 0.22 eV. The density of states at the Fermi level, averaged over about 0.1 eV, is 0.27 per eV per atom."]}, "run_times": {"this_calculation": ["PBEsol single point, 17 runs: from 3 s (8 atoms, 245 k-points, light settings) to 52 s (8 atoms, 800 k-points, spin-polarised) on 4 vCPUs, summing to 6.1 min.", "PBEsol single point, 9 runs (16 atoms, 128 k-points, spin-polarised, light settings): 18 s to 3.7 min each on 16 vCPUs, summing to 7.6 min.", "PBEsol relaxation, 4 runs (8 atoms, 245 k-points, spin-polarised, 10 steps): 1.9 to 5.0 min each on 4 vCPUs, summing to 11 min.", "PBEsol relaxation, 2 runs (spin-polarised): 66 s (8 atoms, 288 k-points, 6 steps) and 69 s (16 atoms, 128 k-points, 7 steps) on 16 vCPUs.", "PBEsol single point with band energies, 3 runs (8 atoms, 800 k-points, spin-polarised): from 15 s (bands at 19 k-points) to 42 s (bands at 756 k-points) on 16 vCPUs (AMD EPYC), summing to 92 s.", "Together these used 4.2 vCPU-hours."]}}